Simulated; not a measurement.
{"formula": "CoPdTe6", "space_group": "P-1", "property": "plasma frequency and Fermi velocity", "method": {"name": "r²SCAN", "program": "The DFT code and BoltzTraP2 26.3.1", "known_error": "In our tests on 28 metals, its plasma frequencies missed the measured ones by 13% in the median and were mostly too high, most of all in the magnets Fe and FeSn, at 1.7 and 2.6 times the measured."}, "notes": ["BoltzTraP2 interpolated the bands from 1376 irreducible k-points. The sums over the Fermi surface are at 300 K, without spin–orbit coupling. The plasma frequency is Drude's, unscreened. All electrons are taken to have one mean free path λ, which isn't calculated. Correlations that make electrons heavier are left out."], "values": {"plasma_frequency_eV": 2.73, "rms_fermi_velocity_1e5_m_per_s": 3.86, "resistivity_times_mean_free_path_1e-16_ohm_m2": 26.9, "lowest_plasma_frequency_eV": 2.34, "highest_plasma_frequency_eV": 3.16, "resistivity_times_mean_free_path_along_best_axis_1e-16_ohm_m2": 21.3, "resistivity_times_mean_free_path_along_worst_axis_1e-16_ohm_m2": 34.5}, "structure": {"cell": {"a": 6.438, "b": 6.527, "c": 6.616, "alpha": 61.23, "beta": 60.93, "gamma": 86.94}, "sites": [["Co", "1a", 0, 0, 0], ["Pd", "1e", 0.5, 0.5, 0], ["Te", "2i", 0.1937, 0.4149, 0.8577], ["Te", "2i", 0.2741, 0.7955, 0.1719], ["Te", "2i", 0.283, 0.0824, 0.5125]], "relaxed_in": "r²SCAN", "starting_structure": "a calculated one from the Alexandria database"}, "ground_state": {"method": "r²SCAN", "program": "dft", "energy_above_hull_meV_per_atom": 92, "magnetic_order": "none"}, "notes_on_the_results": {"notes": ["The plasma frequency is 3.16 eV at 21° from [11−1], 2.62 at 2° from [011] and 2.34 at 22° from a, with a root mean square of 2.73. On their own k-mesh, these sums have 0.49 states per eV and atom at the Fermi level.", "The resistivity times λ is 21.3 × 10⁻¹⁶ Ω m² at 25° from the normal to the ab plane, 28.1 at 12° from [011] and 34.5 at 10° from a, with a harmonic mean of 26.9.", "The remaining notes are on the crystal's structure and ground state.", "The crystal's relaxation began in space group R-3 with 8 atoms in the primitive cell, and didn't keep that symmetry."]}, "run_times": {"this_property": ["r²SCAN single point with band energies, 4 runs (8 atoms, 6×6×6 k-mesh): from 1.7 min (bands at 172 k-points) to 4.1 min (bands at 320 k-points) on 4 vCPUs (Intel Xeon), summing to 9.6 min.", "r²SCAN single point with band energies (8 atoms, 6×6×6 k-mesh, bands at 1,376 k-points): 90 s on 16 vCPUs (Intel Xeon).", "BoltzTraP2, band interpolation and Boltzmann transport, 3 runs (8 atoms, 4 bands): from 3 s (172 irreducible k-points) to 9 s (1,376 irreducible k-points) on 4 vCPUs (AMD EPYC), summing to 15 s.", "Together these used 63 vCPU-minutes."]}}